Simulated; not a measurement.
{"formula": "LaPdAuSi2", "space_group": "I-4m2", "property": "relaxed structure and formation energy", "method": {"name": "r²SCAN", "program": "our DFT code", "known_error": "On alloys and other crystals with few anions or none in our tests, it missed measured formation enthalpies by 0.05 eV per atom and volumes by 1.5% on average. Its competing phases and elements may have used any of our builds. Put on one zero, their energies agreed within 0.13 meV per atom in nine of ten, but about one magnetic run in fifty ended in another state."}, "notes": ["A learned potential took the relaxation's first steps, and DFT finished it. No distortion of lower symmetry was looked for, except any that an order of spins or orbitals brings, so the crystal may be unstable against one.", "The values with spin–orbit coupling rest on a further run, with no atom moved. All the others leave it out. In our tests on six compounds, our DFT code and VASP differed by 0.01 eV per atom on average in the coupling's effect on the formation energy.", "The hull is built from a list of measured and predicted phases of these elements, in the same method. Most of those were relaxed by a learned potential and then loosely by DFT, which in a few left the potential's cell as it was.", "In our tests the cohesive energies of 22 transition metals missed by 0.4 eV per atom on average, and a compound carries its elements' errors in proportion.", "The states at the Fermi level are averaged over about 0.1 eV.", "The formation energy is relative to double hcp La, fcc Pd (ferromagnetic in r²SCAN, unlike the real metal; the moments lower that metal by about 10 meV per Pd atom), fcc Au and diamond Si.", "Our list of phases has no other structure of this formula, so none was compared."], "values": {"formation_energy_eV_per_atom": -0.836, "energy_above_hull_meV_per_atom": 0, "cohesive_energy_eV_per_atom": 4.99, "band_gap_eV": 0.0, "states_at_fermi_level_per_eV_per_atom": 0.36, "unenhanced_sommerfeld_coefficient_mJ_per_K2_per_mol_of_atoms": 0.84, "density_g_per_cm3": 8.76, "volume_Å3_per_atom": 18.89, "magnetic_order": "none", "formation_energy_with_spin_orbit_eV_per_atom": -0.849, "band_gap_with_spin_orbit_eV": 0.0, "states_at_fermi_level_with_spin_orbit_per_eV_per_atom": 0.36, "dimensions_of_bonding": 3, "is_polar": false, "nearest_neighbours_Å": {"Si–Si": 2.38, "Au–Si": 2.54, "Pd–Si": 2.54, "La–Si": 3.28}, "neighbours": {"La": "8 Si at 3.28 Å, 4 Pd at 3.33 Å and 4 Au at 3.33 Å [2 more Si at 3.87 Å]", "Pd": "4 Si at 2.54 Å, 4 Au at 3.06 Å and 4 La at 3.33 Å", "Au": "4 Si at 2.54 Å, 4 Pd at 3.06 Å and 4 La at 3.33 Å", "Si": "1 Si at 2.38 Å, 2 Pd at 2.54 Å, 2 Au at 2.54 Å and 4 La at 3.28 Å [1 more La at 3.87 Å]"}, "lowest_mixture_of_other_formulas": [{"formula": "LaAu2Si2", "space_group": "I4/mmm", "share_of_atoms": 0.5, "formation_energy_eV_per_atom": -0.693, "structure_is_from": "the Materials Project"}, {"formula": "LaPd2Si2", "space_group": "I4/mmm", "share_of_atoms": 0.5, "formation_energy_eV_per_atom": -0.958, "structure_is_from": "the Materials Project"}], "energy_above_that_mixture_meV_per_atom": -11}, "structure": {"cell": {"a": 4.322, "c": 10.116}, "sites": [["La", "2a", 0, 0, 0], ["Pd", "2c", 0, 0.5, 0.25], ["Au", "2d", 0, 0.5, 0.75], ["Si", "4e", 0, 0, 0.3821]], "relaxed_in": "r²SCAN", "before_relaxation": {"source": "a calculated one from the Open Quantum Materials Database", "space_group": "I-4m2", "cell": {"a": 4.317, "c": 10.197}, "sites": [["La", "2a", 0, 0, 0], ["Pd", "2c", 0, 0.5, 0.25], ["Au", "2d", 0, 0.5, 0.75], ["Si", "4e", 0, 0, 0.3835]]}}, "notes_on_the_results": {"notes": ["The relaxed crystal is itself among the listed phases, one from OQMD.", "No lower state came from starting with parallel or opposed spins."]}, "run_times": {"relaxation_and_ground_state": ["The learned potential PET-MAD, first guess at the structure, which DFT may not use (5 atoms): 14 s on 4 vCPUs (AMD EPYC).", "Our DFT code, r²SCAN single point, 11 runs: from 7 s (5 atoms, 400 k-points, light settings) to 26 s (10 atoms, 216 k-points, spin-polarised, light settings) on 4 vCPUs (AMD EPYC), summing to 2.4 min.", "Our DFT code, r²SCAN single point (10 atoms, 256 k-points, spin-polarised, light settings): 16 s on 16 vCPUs (AMD EPYC).", "Our DFT code, r²SCAN relaxation (5 atoms, 400 k-points, 6 steps): 14 s on 4 vCPUs (AMD EPYC).", "Our DFT code, r²SCAN single point with band energies (5 atoms, 512 k-points, bands at 199 k-points): 22 s on 4 vCPUs (AMD EPYC).", "Our DFT code, r²SCAN single point with density of states (5 atoms, 243 k-points, 1,944-point k-mesh for the density of states): 13 s on 4 vCPUs (AMD EPYC).", "Our DFT code, r²SCAN+SOC single point with density of states (5 atoms, 243 k-points, 1,944-point k-mesh for the density of states): 13 s on 16 vCPUs (AMD EPYC).", "Together these used 21 vCPU-minutes."]}}